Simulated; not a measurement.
{"formula": "CaSn2F11", "space_group": "Ibam", "property": "Bader charges", "method": {"name": "r²SCAN, with Bader's analysis of the density", "program": "our DFT code", "known_error": "In our tests on over 100 crystals, our DFT code's and VASP's mean charges of an element differed by 0.01 e in the median, and by about 0.3 e at most, in perchlorates, where our DFT code's match a calculation with all the electrons."}, "notes": ["Sites are numbered by element in the order of the structure's list, and are given only where an element's atoms differ by 0.05 e or more.", "A Bader charge is not an oxidation state: in a salt it's usually smaller, and in an alloy it also counts how the atoms share the space.", "Our own script averages the atoms' charges, and gives any maximum of the density on a bond between two like atoms of a non-metal or metalloid to those atoms.", "The values leave out spin–orbit coupling.", "The remaining notes are on the crystal's structure and ground state.", "Where the moments lie on non-metals, the gap in r²SCAN can be far narrower than a hybrid functional's.", "r²SCAN can choose the wrong magnetic order, or give one to a crystal that really has none."], "caution": "The crystal's structure or ground state is in some doubt; see the notes after the results.", "values": {"mean_charges_e": {"Ca": 1.77, "Sn": 2.87, "F": -0.68}, "charges_of_unlike_sites_e": {"F1": -0.13, "F2": -0.71, "F3": -0.75, "F4": -0.74}, "mean_basin_volumes_Å3": {"Ca": 12.3, "Sn": 9.3, "F": 15.5}}, "structure": {"cell": {"a": 7.785, "b": 10.819, "c": 10.763}, "sites": [["Ca", "4a", 0, 0, 0.25], ["Sn", "8j", 0.2446, 0.2522, 0], ["F", "4d", 0.5, 0, 0], ["F", "8j", 0.0063, 0.6929, 0], ["F", "16k", 0.1773, 0.1326, 0.1257], ["F", "16k", 0.187, 0.1289, 0.3742]], "relaxed_in": "r²SCAN", "starting_structure": "a calculated one from the Alexandria database"}, "ground_state": {"method": "r²SCAN", "program": "our DFT code", "energy_above_hull_meV_per_atom": 64, "magnetic_order": "ferromagnetic", "kind_of_order_is_decided_in_this_method": false}, "notes_on_the_results": {"notes": ["The basins leave out 11% of the cell, where the density is under 0.001 electrons per bohr³.", "The remaining notes are on the crystal's structure and ground state.", "The crystal's relaxation moved far from the starting structure.", "The crystal's structure is within 0.1 Å of space group Cmmm.", "The magnetic order is undecided, since the lowest states are too close to rank with confidence."]}, "run_times": {"this_property": ["Our DFT code, r²SCAN single point with Bader charges (28 atoms, 96 k-points, spin-polarised): 43 s on 16 vCPUs (AMD EPYC)."]}}